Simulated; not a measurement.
{"formula": "In2V2O7", "space_group": "Fd-3m", "property": "effective masses", "method": {"name": "r²SCAN+U without spin–orbit coupling or phonons, as the bare bands' conductivity masses, averaged over each edge's carriers at 300 K", "program": "The DFT code and BoltzTraP2 26.3.1"}, "notes": ["The distance to the next band is the least at one k-point, among the states within 0.1 eV of the edge.", "A density-of-states mass is that of one band with both spins which would hold as many carriers.", "Spin–orbit coupling on its heavy atoms can change the masses markedly.", "The moments are held in their order, which a real crystal may have lost at 300 K. Another order, even of nearly the same energy, can halve or double a heavy mass.", "These masses can depend strongly on the U, and with the same U two codes differed by a quarter in one of our tests. Real carriers in such a crystal may hop as small polarons, which are left out.", "The remaining notes are on the crystal's structure and ground state.", "r²SCAN+U can choose the wrong magnetic order, or give one to a crystal that really has none.", "A U can give moments to a compound with one d electron that really has none, as it does the metal SrVO₃, and VO₂, whose ions really pair."], "caution": "Some of these results are doubtful; see the notes after them.", "values": {"electron_mass_mₑ": 0.68, "electron_density_of_states_mass_mₑ": 0.65, "effective_density_of_conduction_states_at_300_K_per_cm3": 1.3e+19, "conduction_bottom_at": "Γ", "distance_to_the_next_conduction_band_of_its_spin_eV": 0.0, "distance_to_the_conduction_bottom_of_the_other_spin_eV": 0.11, "hole_mass_mₑ": 3.8, "hole_density_of_states_mass_mₑ": 6.9, "effective_density_of_valence_states_at_300_K_per_cm3": 4.5e+20, "valence_top_at": "X", "distance_to_the_next_valence_band_of_its_spin_eV": 0.0, "distance_to_the_valence_top_of_the_other_spin_eV": 1.06}, "structure": {"origin_choice": 2, "cell": {"a": 9.844}, "sites": [["In", "16c", 0, 0, 0], ["V", "16d", 0.5, 0.5, 0.5], ["O", "8a", 0.125, 0.125, 0.125], ["O", "48f", 0.4177, 0.125, 0.125]], "relaxed_in": "r²SCAN+U (U = 1 eV on V)", "starting_structure": "a calculated one from the Alexandria database"}, "ground_state": {"method": "r²SCAN+U", "program": "dft", "energy_above_hull_meV_per_atom": 69, "magnetic_order": "ferromagnetic"}, "notes_on_the_results": {"notes": ["Two bands of one spin meet at the conduction bottom.", "Two bands of one spin meet at the valence top.", "HSE06 puts the conduction bottom in the other spin, so the electrons' masses may differ from these.", "The gap of these bands, 0.62 eV, is well under HSE06's, 1.98, but HSE06 can overstate the gaps of such compounds, so either may be the nearer."], "on_the_method": {"known_error": "We have no test on magnets or on bands as narrow as its holes', whose masses depend strongly on the functional and the U, and whose real carriers often hop as small polarons."}}, "run_times": {"this_property": ["r²SCAN+U single point with band energies, 5 runs (22 atoms, 6×6×6 k-mesh, spin-polarised): from 12 s (bands at 16 k-points) to 54 s (bands at 320 k-points) on 16 vCPUs (AMD EPYC), summing to 2.5 min.", "r²SCAN+U single point with band energies (22 atoms, 6×6×6 k-mesh, bands at 1 k-point, spin-polarised): 30 s on 4 vCPUs (AMD EPYC).", "BoltzTraP2, band interpolation and Boltzmann transport (22 atoms, 7 bands, 174 irreducible k-points): 6 s on 4 vCPUs (AMD EPYC).", "Together these used 42 vCPU-minutes."]}}